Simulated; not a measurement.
{"step": "ZnF2* → ZnF* + F*", "face": "Pt(111)", "about": "Part of a network of reactions for the thermal atomic layer deposition of Pt on itself. The slab was cut from the crystal at rev-vdW-DF2's lattice (a = 3.954 Å), and is 6.8 Å thick, with its lowest 50% of atoms held. In rev-vdW-DF2's tests of this slab with Cl, CO and an adatom, a finer k-mesh than the energies' moved an energy of adsorption by up to 0.02 eV (1.5%), a wider cell (where the site was the same) by 0.03 eV (1.7%), and more held layers by 0.04 eV (2.7%), where the percentages are of those energies' mean size.", "method": "Plane-wave PAW DFT in our DFT code. rev-vdW-DF2 made the structures and vibrations, from starts that learned potentials proposed, and r²SCAN+rVV10, optB88-vdW and RPBE are single points on those structures. optB88-vdW is close kin to rev-vdW-DF2, so their agreement shows little, and RPBE has no dispersion, so it binds large fragments too weakly. A star marks what is adsorbed. Each fragment is alone in its cell on a clean face, where a film that grows is crowded and rough. Energies are electronic, with no zero-point energy unless they say so. The slab is Pt76, with its lowest 38 atoms held, in a cell of 1.29 nm² by 25 Å, with a dipole correction. Its k-mesh is 2×2 shifted for structures and 3×3 shifted for energies, which are extrapolated from a Gaussian smearing of 0.2 eV. Each energy had a search for lower electronic states. rev-vdW-DF2's also tested for a magnet, and the other methods have spin only where it found one. Wavenumbers are with the slab held still, so by the reduced mass the stretch of a bond to one of its atoms is too low, by up to about half where that atom is much the lighter. Reactants and products are each at their lowest found, and apart, from runs that aren't among those timed here. Free molecules and solids were relaxed in rev-vdW-DF2 too, in cells and meshes of their own, and each method has one cutoff for them and the slab. Atoms count as bonded within 1.22 times the sum of their covalent radii plus 0.1 Å, and hollows of different stacking aren't told apart.", "search": "The learned potential PET-MAD began 18 scans and 40 guesses with the bonds half made, and refined the lowest, which it also tried at 24 other places. Another learned potential climbed from 32 copies of the lowest tops. DFT tried 4 of the lowest paths, and a lower one may exist. Moves between sites and conformers are taken to be faster than the step. One calculator jumped between all these structures, which is the likely cause of any warning on its trajectory's energy.", "known_errors": ["Against 15 barriers of small molecules on Ru, Rh, Ir and NiAl, derived from measurements (three are those of functionals that match molecular beams, one of them RPBE), the mean absolute error was 0.41 eV (46% of the mean size) in rev-vdW-DF2, 0.50 (55%) in r²SCAN+rVV10, 0.35 (39%) in optB88-vdW and 0.16 (18%) in RPBE. On average rev-vdW-DF2 put the 7 from the gas 0.56 eV (77%) too low, the 5 splittings on the surface 0.29 eV (31%) too low and the 3 recombinations 0.28 eV (22%) too high. In rev-vdW-DF2, 29 differences between them of over 0.2 eV (0.87 on average) were 58% off, and 86% had the right sign. So rev-vdW-DF2 missed our pass mark (0.2 eV and 25%, with differences under 50% off and 85% right in sign). RPBE met it. Trends between faces are barely tested. No measured case had a halogen, a precursor or a large ligand, or was on Mo or a silicide.", "In all 26 whole reactions that were checked against tabulated enthalpies (of metal halides, carbonyls and RuO₄), all four methods put the way from the gaseous precursor to the film too far uphill, by a mean 1.6 to 1.9 eV a molecule (47% to 57% of the mean size). Their spread doesn't show this error, and how it's shared among the steps is unknown.", "A random 162 steps were searched again on PET-MAD alone, about three times as hard and from another seed. In rev-vdW-DF2 its top was over 0.1 eV lower (about 14% of a typical barrier) in 24, and that much higher in 11. Only 10 of the lower ones were converged saddles that lead to the products, and those were at most 0.5 eV lower.", "As a test of the program alone, VASP made r²SCAN+rVV10 single points on the same structures for 1099 steps of smaller fragments without spin. Its barriers differed from our DFT code's by a mean 0.004 eV (0.6% of their mean size), and by at most 0.03."], "outcome": "The top is a saddle that was converged on DFT's forces, with a negative curvature along its mode. DFT relaxations from its two sides gave the structures before and after it. Those could stop at 0.05 eV/Å, so either may be a shelf and no true minimum.", "top_above_the_reactants_eV": {"rev-vdW-DF2": 0.28, "r²SCAN+rVV10": 0.34, "optB88-vdW": 0.31, "RPBE": 0.25, "range": "0.09 eV, 31% of their mean size (0.06 eV without RPBE)"}, "top_above_the_free_molecule_eV": {"rev-vdW-DF2": -0.78, "r²SCAN+rVV10": -1.15, "optB88-vdW": -0.81, "RPBE": -0.17, "range": "0.98 eV, 135% of their mean size (0.37 eV without RPBE)", "signs": "agree"}, "reaction_energy_eV": {"rev-vdW-DF2": 0.16, "r²SCAN+rVV10": 0.19, "optB88-vdW": 0.2, "RPBE": 0.13, "range": "0.07 eV, 41% of their mean size (0.04 eV without RPBE)", "signs": "agree"}, "rates": {"about": "By transition-state theory, at kT/h over the highest in free energy of the top and the two sides, with no tunnelling, diffusion or count of equivalent paths. Where two fragments meet, a constant is per site, and is to be multiplied by both coverages. The adsorbate's atoms vibrate harmonically on a rigid slab, with imaginary modes and those under 50 cm⁻¹ raised to that, which understates the entropy of what is loosely bound.", "°C": [200, 300, 400], "forward": {"rev-vdW-DF2_zero_point_change_to_the_top_eV": 0.0, "rev-vdW-DF2_prefactor_over_the_top_at_300_°C_per_s": "1.7e+12", "log10_rate_constant_per_s": {"rev-vdW-DF2": [9.2, 9.7, 10.1], "r²SCAN+rVV10": [8.6, 9.2, 9.7], "optB88-vdW": [8.9, 9.5, 9.9], "RPBE": [9.6, 10.1, 10.4], "range": [1.0, 0.9, 0.7], "range_without_RPBE": [0.6, 0.5, 0.4]}}, "backward": {"rev-vdW-DF2_zero_point_change_to_the_top_eV": 0.0, "rev-vdW-DF2_prefactor_over_the_top_at_300_°C_per_s": "1.3e+12", "log10_rate_constant_per_s": {"rev-vdW-DF2": [10.8, 11.1, 11.2], "r²SCAN+rVV10": [10.5, 10.8, 11.0], "optB88-vdW": [10.9, 11.1, 11.3], "RPBE": [10.9, 11.1, 11.3], "range": [0.4, 0.3, 0.3], "range_without_RPBE": [0.4, 0.3, 0.3]}}, "from_the_gas": {"about": "Of an ideal gas that is trapped at every collision, and then either leaves or takes this step, on 15 sites a nm².", "collisions_per_site_and_s_at_10_Pa": [7900.0, 7200.0, 6700.0], "log10_chance_per_collision": {"rev-vdW-DF2": [0.0, 0.0, 0.0], "r²SCAN+rVV10": [0.0, 0.0, 0.0], "optB88-vdW": [0.0, 0.0, 0.0], "RPBE": [-1.2, -1.3, -1.4], "range": [1.2, 1.3, 1.4], "range_without_RPBE": [0.0, 0.0, 0.0]}}}, "in_rev-vdW-DF2": {"apart": {"ZnF2*": "Zn to 2 Pt; F to 1 Pt", "ZnF*": "Zn to 3 Pt", "F*": "F to 1 Pt"}, "along_the_path": {"before": {"eV_against_the_top_on_the_structures_mesh": -0.28, "parting_Zn1–F3_Å": 1.97, "bonded": "Zn to 2 Pt; F to 1 Pt"}, "top": {"eV_against_the_top_on_the_structures_mesh": 0.0, "parting_Zn1–F3_Å": 3.7, "bonded": "Zn to 2 Pt; F to 1 Pt"}, "after": {"eV_against_the_top_on_the_structures_mesh": -0.06, "parting_Zn1–F3_Å": 4.27, "bonded": "Zn to 3 Pt; F to 1 Pt"}}, "at_the_top": {"bonds_to_the_slab_Å": {"Zn1–Pt(s)": [2.5, 2.54], "F3–Pt(s)": [1.97]}, "own_bonds_Å": {"Zn1–F2": 1.76}, "bader_charge_e": -0.27, "bader_charges_e": {"Zn1": 0.93, "F2": -0.66, "F3": -0.54}, "work_function_eV": {"clean": 5.95, "with_it": 6.9}, "d_band_centre_of_the_bonded_atoms_when_clean_eV": -2.18, "largest_move_of_a_slab_atom_Å": 0.06, "wavenumbers_cm-1": "37i 60 76 80 86 89 163 480 636", "structure_Å": "Zn1 0.00 0.00 2.09; F2 -0.14 0.20 3.83; F3 2.79 -2.43 2.03; Pt(s) 0.20 -1.36 0.00; Pt(s) -0.10 1.48 0.02; Pt(s) 2.79 -2.45 0.06"}}, "notes": ["No barrier was sought between the gas and its adsorbed state."], "run_times": ["a search for a fragment's poses with the learned potential PET-MAD (79 atoms): 387 s on 16 vCPUs (Intel Xeon).", "a search for a step's saddles with the learned potential PET-MAD (79 atoms): 534 s on 16 vCPUs (AMD EPYC).", "rev-vdW-DF2 search for a saddle and its ends in our DFT code, with the learned potential PET-MAD choosing the steps, 2 runs (79 atoms): 652 to 3,819 s each on 16 vCPUs (AMD EPYC, Intel Xeon).", "rev-vdW-DF2 relaxation of a slab in our DFT code (76 atoms): 85 s on 16 vCPUs (Intel Xeon).", "rev-vdW-DF2 single point on a slab in our DFT code, with a search for lower electronic states, 3 runs (76 to 79 atoms): 26 to 586 s each on 16 vCPUs (AMD EPYC).", "r²SCAN+rVV10 single point on a slab in our DFT code, with a search for lower electronic states, 2 runs (76 to 79 atoms): 201 to 452 s each on 16 vCPUs (AMD EPYC, Intel Xeon).", "optB88-vdW single point on a slab in our DFT code, with a search for lower electronic states, 2 runs (76 to 79 atoms): 78 to 106 s each on 16 vCPUs (AMD EPYC).", "RPBE single point on a slab in our DFT code, with a search for lower electronic states, 2 runs (76 to 79 atoms): 74 to 88 s each on 16 vCPUs (Intel Xeon).", "searches for saddles and their ends with a learned potential, and not DFT (79 atoms): 16 s on one shared H100.", "rev-vdW-DF2 force constants of an adsorbate by finite differences in our DFT code (79 atoms): 652 s on 16 vCPUs (Intel Xeon)."]}